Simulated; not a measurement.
{"formula": "Tl3PaBr7", "space_group": "Cm", "property": "band gap", "method": {"name": "HSE06, without phonons or spin–orbit coupling", "program": "dft", "known_error": "We have no test on such magnets, and in our tests on four magnetic dioxides of actinides HSE06 missed the measured gap by 0.3 eV on average."}, "notes": ["The least direct gap is taken within one spin.", "Spin–orbit coupling, which is left out, may narrow this gap.", "In our tests on 202 insulators with thallium, it took 0.15 eV off the gap in the median, and up to 1.0.", "HSE06 with spin–orbit coupling isn't set up here for magnets.", "Coordinates of k are in the reciprocal axes of the conventional cell.", "The remaining notes are on the crystal's structure and ground state.", "Few compounds of Pa have been made, so a missing competing phase is likelier than usual.", "A partly filled 5f shell has several states in r²SCAN, and a calculation can end in one that is up to 0.1 eV per atom above the lowest, with another gap and another ranking of the magnetic orders.", "r²SCAN puts the filled 5f levels of protactinium too high and the empty ones too low, so the real gap may be much wider than r²SCAN's, as it was by 1.5 to 2 eV in our tests of three dioxides.", "The ground state's two gaps alone don't show whether spin–orbit coupling has inverted the bands.", "r²SCAN+rVV10 can choose the wrong magnetic order, or give one to a crystal that really has none."], "caution": "The crystal's structure or ground state is in some doubt; see the notes after the results.", "structure": {"cell": {"a": 11.242, "b": 9.681, "c": 8.924, "beta": 126.9}, "sites": [["Tl", "2a", 0, 0, 0], ["Tl", "4b", -0.0095, 0.2955, 0.3865], ["Pa", "2a", 0.4327, 0, 0.8311], ["Br", "2a", 0.1164, 0, 0.4635], ["Br", "2a", 0.2697, 0, -0.0255], ["Br", "2a", 0.6446, 0, 0.7596], ["Br", "4b", 0.1285, 0.3182, 0.1419], ["Br", "4b", 0.3717, 0.2708, 0.6592]], "relaxed_in": "r²SCAN+rVV10", "starting_structure": "a calculated one from the Alexandria database"}, "values": {"band_gap_eV": 3.1, "gap_type": "indirect, but nearly direct", "valence_top_at": "zone-boundary point k = (0, 1, 0)", "conduction_bottom_at": "Γ", "least_direct_gap_eV": 3.11, "least_direct_gap_at": "zone-boundary point k = (0, 1, 0)", "band_gap_with_spin_orbit_eV": null}, "ground_state": {"method": "r²SCAN+rVV10", "program": "dft", "energy_above_hull_meV_per_atom": 51, "band_gap_eV": 1.05, "band_gap_with_spin_orbit_eV": 0.8, "magnetic_order": "ferromagnetic", "kind_of_order_is_decided_in_this_method": false}, "notes_on_the_results": {"notes": ["Both edges belong to the majority spin.", "The remaining notes are on the crystal's structure and ground state.", "The ground state's moments on protactinium are the spins alone, without the orbital moments that spin–orbit coupling brings. The real moments on protactinium, and their order, may be quite different, or they may vanish.", "The magnetic order is undecided, since the lowest states are too close to rank with confidence. The spins lie 7.4 Å or more apart and hardly couple, so they would be paramagnetic at all but the lowest temperatures."]}, "run_times": {"this_property": ["HSE06 single point with band energies, 2 runs (11 atoms, 3×3×3 k-mesh, bands at 6 k-points, spin-polarised): 7.8 to 7.9 min each on 16 vCPUs (Intel Xeon).", "PBEsol+U single point, 2 runs (11 atoms, 9 k-points, spin-polarised): 20 to 56 s each on 4 vCPUs (Intel Xeon).", "PBEsol+U search for the lowest filling of the orbitals (11 atoms, 9 k-points, spin-polarised, light settings): 54 s on 4 vCPUs (Intel Xeon).", "Together these used 4.3 vCPU-hours."]}}